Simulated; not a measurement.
{"formula": "Ga3Cl7", "space_group": "Pna2_1", "property": "refractive index and optical absorption", "method": {"name": "r²SCAN+rVV10 by independent particles, moved to HSE06's gap, without excitons, local fields, phonons or spin–orbit coupling", "program": "dft", "known_error": "In our tests on 54 crystals with direct gaps over 1.2 eV, it missed the refractive index measured below the gap by 3% on average, while Abbe numbers were about a quarter too high, and absorption near the edge was often only half the measured."}, "notes": ["The onsets rest on HSE06's gap, which is too narrow in such halides, and leave out excitons, which lower a real edge and so take back part of that error. In our tests on five, that gap lay from 1.5 eV under the measured edge of absorption to 0.3 above it.", "The remaining notes are on the crystal's structure and ground state.", "The gap of a halide in r²SCAN+rVV10 is typically 25 to 35% too narrow, by our tests."], "values": {"refractive_index_at_long_wavelengths": 1.82, "electronic_permittivity": 3.32, "refractive_index_at_589_nm": 1.86, "birefringence_at_long_wavelengths": 0.005, "birefringence_at_589_nm": 0.005, "abbe_number": 30, "onset_of_direct_absorption_at_1_per_μm_eV": 5.26, "onset_above_band_gap_eV": 0.2, "onset_of_direct_absorption_at_10_per_μm_eV": 5.36, "direct_absorption_at_589_nm_per_μm": 0, "efficiency_of_an_ideal_solar_cell_0.5_μm_thick_by_direct_absorption_percent": 0.0}, "structure": {"cell": {"a": 11.651, "b": 8.67, "c": 10.446}, "sites": [["Ga", "4a", 0.0956, 0.1377, 0], ["Ga", "4a", 0.1151, 0.6217, 0.1088], ["Ga", "4a", 0.1757, 0.0741, 0.3451], ["Cl", "4a", 0.0012, 0.8067, 0.1621], ["Cl", "4a", 0.0177, 0.1797, 0.2801], ["Cl", "4a", 0.0323, 0.4555, 0.9825], ["Cl", "4a", 0.1542, 0.8712, 0.4651], ["Cl", "4a", 0.2064, 0.545, 0.6887], ["Cl", "4a", 0.2161, 0.5235, 0.2586], ["Cl", "4a", 0.2427, 0.7521, 0.978]], "relaxed_in": "r²SCAN+rVV10", "starting_structure": "a calculated one from the Materials Project"}, "ground_state": {"method": "r²SCAN+rVV10", "program": "dft", "energy_above_hull_meV_per_atom": 14, "magnetic_order": "none"}, "notes_on_the_results": {"notes": ["Every transition is moved up by 0.71 eV, which makes the least direct gap 5.06 eV, as in HSE06. That is also its band gap.", "The transition across r²SCAN+rVV10's least direct gap, at Γ, is forbidden or nearly so: its Kane energy 2|p|²/m is under 0.01 eV. The first transition at that point whose mean Kane energy is 1 eV or more lies 0.30 eV higher.", "The polarisations' onsets lie close together: their spread, from where one reaches 1 per μm to where all do, is 0.04 eV.", "Up to 12 eV, the mean ε₂, smoothed by 0.1 eV, has peaks of 2.1 at 5.5 eV, 4.4 at 6.8 eV and 4.5 at 9.2 eV."]}, "run_times": {"this_property": ["HSE06 single point with band energies (40 atoms, 4 k-points, bands at 5 k-points): 42 s on 32 vCPUs (Intel Xeon).", "r²SCAN+rVV10 single point with independent-particle optics (40 atoms, 16 k-points, 365 bands, k·p interpolation between the k-points): 85 s on 16 vCPUs (Intel Xeon).", "r²SCAN+rVV10 single point with independent-particle optics (40 atoms, 16 k-points, 1 k-point for the optics, 93 empty bands): 63 s on 16 vCPUs (Intel Xeon).", "Together these used 62 vCPU-minutes."]}}